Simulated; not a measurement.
{"formula": "Ti4WCo3", "space_group": "P4/mmm", "property": "orbital make-up of the electronic states", "method": {"name": "r²SCAN, with Löwdin's projections of the states", "program": "our DFT code", "known_error": "In our tests on 61 crystals, our DFT code and VASP agreed within 0.05 eV on a centre and 1 point on a share nine times in ten, but another choice of orbitals often changes a share by 10 to 60% of itself, and typically moves a centre by 0.1 eV, or by 0.3 for an early metal's d and 0.7 for a metal's p."}, "notes": ["Our DFT code projects the states on free atoms' orbitals, made orthogonal by Löwdin's method, and our own script averages over energy, so counts and shares are approximate.", "A shell's centre is the mean energy of the middle 80% of its filled states, over all its element's atoms, and its marks are the means around their 10% and 90% points. Its count includes its share of the bonds, so a formally empty shell has one too.", "Energies are from the Fermi level, and states are counted down to −12 eV, or −17 for Ti 3d and W 5d. A shell may have gaps between its marks, so its centre is a mean and needn't be a level. Weight in a distant band can pull a mark far out, and the centre too.", "Densities of states are of both spins, and are converged to about 5%, except beside narrow peaks and in dips. Those at the Fermi level are averaged over about 0.1 eV, so beside a steep edge they take in its tail.", "The rest of the states lies in shells that aren't named, such as most elements' outer s, or in no orbital, as between the atoms. Most metals' empty p shells aren't projected on, so their neighbours' counts and shares take in part of that weight.", "These states are calculated without spin–orbit coupling, which would split W 5d.", "The remaining notes are on the crystal's structure and ground state.", "r²SCAN puts the magnetic metals Cr, Fe and Co too low in energy beside many of their compounds, so one that has been made can seem unstable, most of all where that element is among its competing phases.", "r²SCAN can give a metal moments that are too large, or that the real one lacks, and can choose the wrong order."], "structure": {"cell": {"a": 3.031, "c": 12.234}, "sites": [["Ti", "2g", 0, 0, 0.134], ["Ti", "2g", 0, 0, 0.3785], ["W", "1c", 0.5, 0.5, 0], ["Co", "1d", 0.5, 0.5, 0.5], ["Co", "2h", 0.5, 0.5, 0.2598]], "relaxed_in": "r²SCAN", "starting_structure": "a calculated one from the Alexandria database"}, "values": {"filled_shells": {"Ti 3d": {"electrons_per_atom": 2.9, "centre_eV": -2.11, "lower_mark_eV": -4.0, "upper_mark_eV": -0.5}, "W 5d": {"electrons_per_atom": 5.2, "centre_eV": -2.04, "lower_mark_eV": -3.9, "upper_mark_eV": -0.5}, "Co 3d": {"electrons_per_atom": 7.8, "centre_eV": -2.51, "lower_mark_eV": -3.8, "upper_mark_eV": -1.3}}, "states_at_the_fermi_level_per_eV_per_atom": 0.62, "mean_states_per_eV_per_atom_in_ranges_from_the_fermi_level": {"−1.5 to 0 eV": 0.92, "−0.3 to 0 eV": 0.67, "0 to 0.3 eV": 0.72, "0 to 1.5 eV": 1.11}, "shares_at_the_fermi_level_percent": {"Ti 3d": 51, "W 5d": 17, "Co 3d": 13, "the rest": 19}, "states_at_the_fermi_level_per_eV_per_atom_of_its_element": {"Ti 3d": 0.63, "W 5d": 0.85, "Co 3d": 0.21}}, "ground_state": {"method": "r²SCAN", "program": "our DFT code", "energy_above_hull_meV_per_atom": 48, "magnetic_order": "ferromagnetic"}, "notes_on_the_results": {"notes": ["Within 1.5 eV of the Fermi level the density of states, per eV and atom and averaged over about 0.1 eV, is highest (1.98) at +1.25 eV. Within 1.5 eV of the Fermi level it is lowest (0.62) at the Fermi level."]}, "run_times": {"this_property": ["Our DFT code, r²SCAN single point with density of states (8 atoms, 432 k-points, 2,904-point k-mesh for the density of states, spin-polarised): 32 s on 16 vCPUs (AMD EPYC)."]}}